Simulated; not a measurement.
{"formula": "RbAgPuSe3", "space_group": "Cmcm", "property": "relaxed structure and formation energy", "method": {"name": "r²SCAN+rVV10", "program": "dft", "known_error": "On compounds of Pa to Cm in our tests, with or without rVV10, it missed over 50 measured formation enthalpies by 0.07 to 0.08 eV per atom and 147 volumes by 2.2% on average."}, "notes": ["A learned potential took the relaxation's first steps, and DFT finished it. No distortion of lower symmetry was looked for, except any that an order of spins or orbitals brings, so the crystal may be unstable against one.", "The values with spin–orbit coupling rest on a further run, with no atom moved and the spins started along c. All the others leave it out. With Pa to Cm we haven't tested the coupling's effect on the formation energy against measurement, and it can differ much between functionals and between programs.", "The hull is built from a list of measured and predicted phases of these elements, in the same method. Most of those were relaxed by a learned potential and then loosely by DFT, which in a few left the potential's cell as it was.", "In our tests the cohesive energies of 22 transition metals missed by 0.4 eV per atom on average, and a compound carries its elements' errors in proportion.", "In our tests the cohesive energies of Th to Cm missed by up to 1 eV per atom.", "The density takes Pu's mass number as 244.", "A label such as Se1 counts that element's sites, in the structure's order.", "The formation energy is relative to bcc Rb, fcc Ag, distorted δ-Pu (not its usual form, antiferromagnetic in r²SCAN+rVV10, unlike the real metal) and trigonal Se.", "Our list of phases has no other structure of this formula, so none was compared.", "A partly filled 5f shell has several states in r²SCAN, and a calculation can end in one that is up to 0.1 eV per atom above the lowest, with another gap and another ranking of the magnetic orders.", "The moments on plutonium are the spins alone, without the orbital moment, which opposes the spin and is usually as large or larger. The real moments on plutonium, and their order, may be quite different, or they may vanish. With five 5f electrons plutonium's real moment is about 1 μB at most, and with six it is zero, so a larger spin here doesn't mean a larger real moment.", "Plutonium has no stable isotope, so this crystal is radioactive.", "r²SCAN+rVV10 can choose the wrong magnetic order, or give one to a crystal that really has none."], "caution": "Some of these results are doubtful; see the notes after them.", "structure": {"cell": {"a": 4.249, "b": 14.728, "c": 10.815}, "sites": [["Rb", "4c", 0, 0.2536, 0.25], ["Ag", "4c", 0, 0.5429, 0.25], ["Pu", "4a", 0, 0, 0], ["Se", "4c", 0, 0.9357, 0.25], ["Se", "8f", 0, 0.3738, 0.54]], "relaxed_in": "r²SCAN+rVV10", "before_relaxation": {"source": "a calculated one from the Open Quantum Materials Database", "space_group": "Cmcm", "cell": {"a": 4.29, "b": 15.238, "c": 10.829}, "sites": [["Rb", "4c", 0, 0.2521, 0.25], ["Ag", "4c", 0, 0.537, 0.25], ["Pu", "4a", 0, 0, 0], ["Se", "4c", 0, 0.9335, 0.25], ["Se", "8f", 0, 0.3785, 0.5405]]}}, "values": {"formation_energy_eV_per_atom": -1.309, "energy_above_hull_meV_per_atom": 0, "cohesive_energy_eV_per_atom": 3.94, "band_gap_eV": 0.24, "gap_is_direct": false, "least_direct_gap_eV": 0.45, "density_g_per_cm3": 6.62, "volume_Å3_per_atom": 28.2, "magnetic_order": "antiferromagnetic", "kind_of_order_is_decided_in_this_method": true, "net_moment_μB_per_formula_unit": 0.0, "formation_energy_with_spin_orbit_eV_per_atom": -1.315, "band_gap_with_spin_orbit_eV": 0.2, "dimensions_of_bonding": 3, "is_polar": false, "nearest_neighbours_Å": {"Ag–Se": 2.58, "Pu–Se": 2.86, "Rb–Se": 3.42}, "neighbours": {"Rb": "8 Se (2 at 3.42, 2 at 3.60 and 4 at 3.63 Å)", "Ag": "4 Se (2 at 2.58 and 2 at 2.65 Å) [AgSe₄ tetrahedron, angles 106 to 123°]", "Pu": "6 Se at 2.86 Å [PuSe₆ octahedron, angles 84 to 96°]", "Se1": "2 Ag at 2.65 Å, 2 Pu at 2.86 Å and 2 Rb at 3.42 Å", "Se2": "1 Ag at 2.58 Å, 2 Pu at 2.86 Å and 3 Rb (1 at 3.60 and 2 at 3.63 Å)"}, "shortest_distances_of_other_pairs_Å": {"Ag–Pu": 3.5, "Rb–Ag": 3.76}, "lowest_mixture_of_other_formulas": [{"formula": "RbAg3Se2", "space_group": "C2/m", "share_of_atoms": 0.333, "formation_energy_eV_per_atom": -0.509, "structure_is_from": "the Materials Project"}, {"formula": "RbPuSe2", "space_group": "R-3m", "share_of_atoms": 0.311, "formation_energy_eV_per_atom": -1.82, "structure_is_by_analogy": true}, {"formula": "RbPu2Se6", "space_group": "Immm", "share_of_atoms": 0.3, "formation_energy_eV_per_atom": -1.411, "structure_is_by_analogy": true}, {"formula": "Pu2Se3", "space_group": "Pnma", "share_of_atoms": 0.056, "formation_energy_eV_per_atom": -1.929, "structure_is_from": "the Materials Project"}], "energy_above_that_mixture_meV_per_atom": -42}, "notes_on_the_results": {"notes": ["Through its 4 Se, Ag shares edges with 4 Pu, and corners with 2 Ag (Ag–Se–Ag 107°). Through its 6 Se, Pu shares edges with 4 Ag and 2 Pu, and corners with 2 Pu (Pu–Se–Pu 141°). That count leaves out Rb.", "The relaxed crystal is itself among the listed phases, one built by analogy with a form of RbAgUSe₃.", "Its gap is called direct or indirect in the zone of the magnetic cell, which is twice as large as the crystal's primitive cell and folds its bands. r²SCAN puts the filled 5f levels of plutonium too high and the empty ones too low, so the real gap may be much wider than r²SCAN's.", "Spin–orbit coupling changes the gap by at most a third, and on average narrows the direct gaps by under a third of the least one, so the bands are taken not to be inverted by it. Its band edges weren't searched for again with spin–orbit coupling, so its gap with that may be too wide."]}, "run_times": {"relaxation_and_ground_state": ["The learned potential PET-OMat, first guess at the structure, which DFT may not use (12 atoms): 9 s on 4 vCPUs (AMD EPYC).", "r²SCAN+rVV10 single point (12 atoms, 48 k-points, spin-polarised): 3.2 min on 4 vCPUs (Intel Xeon).", "r²SCAN+rVV10 single point, 14 runs (spin-polarised): from 27 s (12 atoms, 81 k-points, light settings) to 91 s (24 atoms, 60 k-points) on 16 vCPUs, summing to 12 min.", "r²SCAN+rVV10 relaxation (12 atoms, 81 k-points, spin-polarised, 6 steps): 2.0 min on 16 vCPUs (AMD EPYC).", "r²SCAN+rVV10 single point with band energies, 4 runs (24 atoms, spin-polarised): from 69 s (20 k-points, bands at 12 k-points) to 5.7 min (60 k-points, bands at 65 k-points) on 16 vCPUs, summing to 14 min.", "r²SCAN+rVV10+SOC single point with band energies (24 atoms, 20 k-points, bands at 12 k-points): 15 min on 16 vCPUs (Intel Xeon).", "Together these used 12 vCPU-hours."]}}